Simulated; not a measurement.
{"formula": "LaNiAu2", "space_group": "Cmcm", "property": "electric field gradients and quadrupole couplings", "method": {"name": "r²SCAN", "program": "our DFT code", "known_error": "These runs use's own PAW data, which differ from the ground state's."}, "notes": ["The gradients are for atoms at rest. Vzz is the tensor's principal value of largest size. A coupling is the size of eQVzz/h, for the isotope's tabulated quadrupole moment Q (Stone, IAEA, INDC(NDS)-0833, 2021).", "Spin–orbit coupling is left out, which can move the gradients at and beside Au. In our tests it moved some heavy elements' by next to nothing, and Bi's in Bi₂Se₃ by over half."], "caution": "Some of these results are doubtful; see the notes after them.", "values": {"sites": {"La": {"Vzz_1e21_V_per_m2": 5.59, "asymmetry": 0.29, "isotope": "139La", "quadrupole_coupling_size_MHz": 27.8, "highest_NQR_line_MHz": 5.91}, "Ni": {"Vzz_1e21_V_per_m2": 5.25, "asymmetry": 0.11, "isotope": "61Ni", "quadrupole_coupling_size_MHz": 20.6, "highest_NQR_line_MHz": 10.3}, "Au": {"Vzz_1e21_V_per_m2": -7.12, "asymmetry": 0.35, "Vzz_axis": "at 16° to its shortest bond (to Ni)", "isotope": "197Au", "quadrupole_coupling_size_MHz": 94.2, "highest_NQR_line_MHz": 48.0}}}, "structure": {"cell": {"a": 4.227, "b": 9.902, "c": 7.532}, "sites": [["La", "4c", 0, 0.064, 0.25], ["Ni", "4c", 0, 0.7791, 0.25], ["Au", "8f", 0, 0.3537, 0.0563]], "relaxed_in": "r²SCAN", "starting_structure": "a calculated one, made by putting other elements into a structure from the Materials Project or the Crystallography Open Database and relaxing it with the learned potential PET-OMat"}, "ground_state": {"method": "r²SCAN", "program": "our DFT code", "energy_above_hull_meV_per_atom": 45, "magnetic_order": "none"}, "notes_on_the_results": {"notes": ["By Löwdin's projections in our DFT code, Au's d orbitals hold 9.64 electrons, and dxy + dx²−y² − (dxz + dyz)/2 − dz² is +0.03, with z along the axis of Vzz. These counts move charge from anions to cations, so they compare only between sites with like neighbours, and to about 0.03 electron. A positive imbalance makes Vzz more positive, but uneven p orbitals, which aren't counted, often outweigh it.", "The gradient at Au is less sure than the known error says. Those of linear gold(I) were 11 to 38% too small, and those of square-planar gold(III) up to 1.9 mm/s off, most of all where the measured one is near zero.", "The gradient at Ni is less sure than the known error says. In our repeats of gradients over 0.3 × 10²¹ V/m² that passed our other checks, our DFT code's and VASP's sizes differed by over a quarter at 17 of 48 sites of Ni, against 4% of the sites of most other elements.", "At La and Ni, a coarser mesh of k-points may change the gradient by up to a quarter, or by 0.04 × 10²¹ V/m² where it is small."]}, "run_times": {"this_property": ["Our DFT code, r²SCAN single point with electric field gradients (8 atoms, 2,700 k-points): 1.7 min on 4 vCPUs (Intel Xeon).", "Our DFT code, r²SCAN single point with electric field gradients on a coarser k-mesh as a check (8 atoms, 1,344 k-points): 2.6 min on 4 vCPUs (Intel Xeon).", "Our DFT code, r²SCAN single point (8 atoms, 540 k-points): 40 s on 4 vCPUs (AMD EPYC).", "Together these used 20 vCPU-minutes."]}}